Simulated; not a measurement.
{"material": "amorphous MgSiO₃ on GaAs", "family": "amorphous insulators on silicon, germanium and other cubic channels", "design": {"channel": "GaAs", "host": "Si", "guest": "Mg", "share": 0.5, "nitrogen": 0}, "what": "one periodic stack of amorphous MgSiO₃ and GaAs(001), with two interfaces", "formula": "Ga48Mg31As40O105Si31", "method": "A stack is periodic, with two abrupt interfaces on GaAs(001), and has no native oxide, interlayer, hydrogen or fixed charge. Both of the channel's faces end in Ga. The insulator has just enough extra anions to take the electrons of the faces' cut bonds. The insulator was melted and quenched between the faces by the learned potential PET-MAD, with every mass set to 25 u, under restraints that keep the channel whole, its back bonds free of anions, the anions apart and the film unpolarised. Then r²SCAN relaxed it for up to about eight steps at one k-point, with the channel's inner planes held, and lined up the two sides by the potentials at their atoms. The insulator's edges are medians over 6 cells of the glass alone, which PET-MAD quenched and r²SCAN relaxed. They are from PBE0 with 1/ε∞ of exact exchange, in one snapshot of PET-MAD's zero-point and 300 K vibrations. The channel's edges are HSE06's at r²SCAN's lattice, with the valence edge raised as spin–orbit coupling raises r²SCAN's. The code is our DFT code, but for the channel's lattice and spin–orbit shift and the glass's ε∞, which are VASP's.", "check_against_measurements": {"summary": "This method failed its check, against internal photoemission from one group on 12 channels and photoemission from seven groups on silicon. Between channels, a change in the insulator's conduction edge over the channel's valence edge was 0.68 eV off (root mean square), where 0.5 was allowed and predicting no change gives 0.70. A change of insulator was 0.69 eV off for electrons, against 0.64, and 0.87 for holes, against 0.92. Without silica, both were about twice as far off as predicting no change. Against internal photoemission, the conduction edges of insulators other than silica lay 0.5 eV too low on silicon, on average, and 0.5 eV too high on germanium. Barriers for holes were 0.7 eV too high on average, and Al₂O₃'s and HfO₂'s on silicon 0.9 to 2.3 eV too high. Nine of the alloy channels weren't compared, SiGe among them. The channel's gap, which the barrier for electrons subtracts, is unchecked, as are the density, the permittivity and the bonds.", "properties": {}}, "caveats": ["The potential feels no long-range field, and it sets where the ions near the interface end up, and so the interface's dipole. Melting eight pairs again in r²SCAN moved their mean barriers by up to 0.7 eV, and the standard errors leave that out.", "A stack has a gap if r²SCAN gives it over 0.3 eV at its one k-point. The others are averaged in, and the mean is unsound if they are the majority.", "By our own rule, a cell is partly crystallised if its cations' strongest Bragg peak is over half a perfect crystal's. Glassy ones have 0.15 to 0.4 of it, and some lie between.", "The hybrid's gaps of these glasses can miss those of real films by about 2 eV either way. Silica's is 9.9 eV against a measured 8.9 (Afanas'ev and Stesmans, 2000)."], "this_stack": {"electron_barrier_ev": 2.384, "hole_barrier_ev": 4.245, "r2scan_gap_at_one_k_point_ev": 1.711}, "mean_of_all_stacks": {"electron_barrier_ev": 2.687, "hole_barrier_ev": 3.942, "percent_with_a_gap": 100.0}, "partly_crystallised": false, "strongest_bragg_peak_of_the_cations": 0.2, "mean_atom_of_the_channel_faces": {"bonds_to_insulator_anions": 1.938, "bonds_to_insulator_cations": 0.188, "bonds_along_the_face": 0.0, "share_with_under_four_bonds": 0.062}, "largest_force_left_ev_angstrom": 0.079, "quench_ps": 13.8, "structure_from_learned_potential": {"lattice_angstrom": [[11.336, 0.0, 0.0], [0.0, 11.336, 0.0], [0.0, 0.0, 33.876]], "sites_fractional": [["Ga", 0.0052, 0.0299, 0.4223], ["Ga", 0.2407, 0.245, 0.4179], ["Ga", 0.0205, 0.5292, 0.4195], ["Ga", 0.228, 0.7352, 0.4249], ["Ga", 0.5226, 0.0233, 0.4212], ["Ga", 0.706, 0.245, 0.4163], ["Ga", 0.5068, 0.4948, 0.4111], ["Ga", 0.7234, 0.7047, 0.4044], ["As", 0.1282, 0.3847, 0.3787], ["As", 0.3804, 0.1271, 0.3782], ["As", 0.1197, 0.8779, 0.3823], ["As", 0.3745, 0.6362, 0.3795], ["As", 0.6204, 0.373, 0.3676], ["As", 0.865, 0.1344, 0.3808], ["As", 0.6256, 0.8776, 0.3777], ["As", 0.8908, 0.6285, 0.3714], ["Ga", 0.0007, 0.2543, 0.3373], ["Ga", 0.2503, 0.9997, 0.3379], ["Ga", 0.0081, 0.7618, 0.3335], ["Ga", 0.2547, 0.5043, 0.3362], ["Ga", 0.4934, 0.2443, 0.3319], ["Ga", 0.7547, 0.0005, 0.3358], ["Ga", 0.4976, 0.7533, 0.335], ["Ga", 0.7555, 0.5013, 0.3323], ["As", 0.125, 0.125, 0.2928], ["As", 0.375, 0.375, 0.2928], ["As", 0.125, 0.625, 0.2928], ["As", 0.375, 0.875, 0.2928], ["As", 0.625, 0.125, 0.2928], ["As", 0.875, 0.375, 0.2928], ["As", 0.625, 0.625, 0.2928], ["As", 0.875, 0.875, 0.2928], ["Ga", 0.0, 0.0, 0.251], ["Ga", 0.25, 0.25, 0.251], ["Ga", 0.0, 0.5, 0.251], ["Ga", 0.25, 0.75, 0.251], ["Ga", 0.5, 0.0, 0.251], ["Ga", 0.75, 0.25, 0.251], ["Ga", 0.5, 0.5, 0.251], ["Ga", 0.75, 0.75, 0.251], ["As", 0.125, 0.375, 0.2092], ["As", 0.375, 0.125, 0.2092], ["As", 0.125, 0.875, 0.2092], ["As", 0.375, 0.625, 0.2092], ["As", 0.625, 0.375, 0.2092], ["As", 0.875, 0.125, 0.2092], ["As", 0.625, 0.875, 0.2092], ["As", 0.875, 0.625, 0.2092], ["Ga", 0.0, 0.25, 0.1673], ["Ga", 0.25, 0.0, 0.1673], ["Ga", 0.0, 0.75, 0.1673], ["Ga", 0.25, 0.5, 0.1673], ["Ga", 0.5, 0.25, 0.1673], ["Ga", 0.75, 0.0, 0.1673], ["Ga", 0.5, 0.75, 0.1673], ["Ga", 0.75, 0.5, 0.1673], ["As", 0.125, 0.125, 0.1255], ["As", 0.375, 0.375, 0.1255], ["As", 0.125, 0.625, 0.1255], ["As", 0.375, 0.875, 0.1255], ["As", 0.625, 0.125, 0.1255], ["As", 0.875, 0.375, 0.1255], ["As", 0.625, 0.625, 0.1255], ["As", 0.875, 0.875, 0.1255], ["Ga", 0.0032, 0.0026, 0.0814], ["Ga", 0.2529, 0.248, 0.0801], ["Ga", 0.0111, 0.4944, 0.083], ["Ga", 0.2442, 0.7534, 0.0826], ["Ga", 0.4929, 0.0068, 0.0853], ["Ga", 0.7504, 0.2505, 0.0829], ["Ga", 0.5072, 0.4951, 0.082], ["Ga", 0.7555, 0.7436, 0.086], ["As", 0.1319, 0.377, 0.0361], ["As", 0.3813, 0.1219, 0.037], ["As", 0.1271, 0.8808, 0.0359], ["As", 0.3836, 0.6342, 0.0447], ["As", 0.6359, 0.3724, 0.0364], ["As", 0.8765, 0.1295, 0.04], ["As", 0.6261, 0.8755, 0.0515], ["As", 0.8891, 0.6289, 0.0437], ["Ga", 0.9712, 0.2837, 0.9956], ["Ga", 0.2832, 0.976, 0.9917], ["Ga", 0.9751, 0.772, 0.9961], ["Ga", 0.2694, 0.5151, 0.0004], ["Ga", 0.5521, 0.1974, 0.9966], ["Ga", 0.7393, 0.9915, 0.007], ["Ga", 0.4926, 0.7827, 0.0065], ["Ga", 0.7908, 0.495, 0.9996], ["Si", 0.4887, 0.6983, 0.6626], ["O", 0.2162, 0.0155, 0.8622], ["O", 0.0773, 0.6013, 0.6736], ["O", 0.6486, 0.0349, 0.8891], ["Mg", 0.2696, 0.129, 0.9095], ["O", 0.4306, 0.2362, 0.6217], ["O", 0.6322, 0.4769, 0.8992], ["O", 0.8546, 0.0944, 0.5419], ["Mg", 0.2047, 0.6355, 0.5038], ["O", 0.532, 0.3796, 0.7576], ["O", 0.1029, 0.0379, 0.7139], ["O", 0.6447, 0.1325, 0.7486], ["Si", 0.1171, 0.7529, 0.782], ["Mg", 0.7846, 0.7787, 0.5611], ["Si", 0.3701, 0.8951, 0.4882], ["Si", 0.9689, 0.2541, 0.6371], ["Si", 0.0722, 0.824, 0.5718], ["O", 0.858, 0.5964, 0.6669], ["O", 0.8643, 0.1752, 0.6609], ["O", 0.4613, 0.8371, 0.6546], ["O", 0.7209, 0.8045, 0.9126], ["Mg", 0.218, 0.1397, 0.686], ["O", 0.4445, 0.874, 0.5297], ["O", 0.6315, 0.6902, 0.6769], ["O", 0.7176, 0.5018, 0.718], ["O", 0.0985, 0.5317, 0.9117], ["O", 0.419, 0.8916, 0.9752], ["O", 0.4962, 0.6399, 0.6177], ["O", 0.5175, 0.2751, 0.9514], ["Mg", 0.5703, 0.3259, 0.6195], ["O", 0.2259, 0.6969, 0.7575], ["O", 0.8122, 0.4757, 0.7918], ["Si", 0.9275, 0.9834, 0.5215], ["Si", 0.3429, 0.7364, 0.8833], ["O", 0.2775, 0.266, 0.9434], ["O", 0.6637, 0.5696, 0.4301], ["Si", 0.1296, 0.6597, 0.9327], ["O", 0.0413, 0.9641, 0.5529], ["O", 0.4147, 0.8574, 0.8868], ["O", 0.5034, 0.4414, 0.8314], ["O", 0.6434, 0.8915, 0.574], ["O", 0.8885, 0.4619, 0.4403], ["O", 0.8692, 0.0622, 0.7446], ["O", 0.0333, 0.6585, 0.8016], ["Mg", 0.3946, 0.9612, 0.8405], ["Mg", 0.3812, 0.1491, 0.5219], ["O", 0.4353, 0.0996, 0.8948], ["Si", 0.7214, 0.156, 0.6496], ["O", 0.8265, 0.6511, 0.868], ["O", 0.6954, 0.8784, 0.7776], ["Si", 0.8933, 0.3984, 0.7618], ["O", 0.3292, 0.4874, 0.7856], ["O", 0.1675, 0.854, 0.8127], ["Mg", 0.5173, 0.569, 0.938], ["O", 0.7095, 0.184, 0.602], ["Mg", 0.5904, 0.9224, 0.6299], ["Si", 0.7597, 0.4827, 0.4591], ["Mg", 0.6491, 0.5131, 0.768], ["O", 0.6286, 0.0643, 0.9759], ["O", 0.0189, 0.7482, 0.9434], ["Si", 0.5356, 0.963, 0.5532], ["Mg", 0.9735, 0.7346, 0.6476], ["Mg", 0.293, 0.8799, 0.6448], ["O", 0.7608, 0.5487, 0.4996], ["O", 0.3898, 0.6393, 0.689], ["O", 0.0048, 0.1807, 0.9574], ["O", 0.6976, 0.351, 0.4591], ["O", 0.9633, 0.8791, 0.6796], ["O", 0.3943, 0.4629, 0.9678], ["O", 0.1903, 0.8309, 0.6882], ["Mg", 0.8848, 0.2852, 0.8386], ["O", 0.2957, 0.0164, 0.4941], ["Si", 0.3022, 0.1762, 0.7662], ["O", 0.9939, 0.031, 0.4805], ["O", 0.563, 0.6597, 0.7774], ["O", 0.6019, 0.2595, 0.8663], ["Si", 0.5547, 0.1222, 0.8687], ["Mg", 0.1454, 0.0524, 0.5986], ["O", 0.1768, 0.4361, 0.8476], ["Mg", 0.3316, 0.5156, 0.8586], ["O", 0.3612, 0.2681, 0.7982], ["O", 0.8378, 0.8864, 0.8491], ["Si", 0.4335, 0.3922, 0.7911], ["O", 0.9741, 0.3873, 0.6552], ["O", 0.0344, 0.045, 0.8055], ["O", 0.7074, 0.0171, 0.6595], ["O", 0.2028, 0.7516, 0.9024], ["O", 0.2577, 0.264, 0.4737], ["O", 0.1932, 0.6313, 0.9734], ["O", 0.2909, 0.4879, 0.5029], ["O", 0.0893, 0.1803, 0.64], ["O", 0.9478, 0.7787, 0.5927], ["Si", 0.7145, 0.5703, 0.6784], ["O", 0.9387, 0.4408, 0.8663], ["Si", 0.5492, 0.3878, 0.8748], ["Mg", 0.1572, 0.1057, 0.4832], ["Mg", 0.9142, 0.5751, 0.8272], ["O", 0.2887, 0.7796, 0.475], ["O", 0.8502, 0.8694, 0.5175], ["Mg", 0.0347, 0.1409, 0.7577], ["O", 0.8091, 0.8329, 0.9825], ["O", 0.1235, 0.6252, 0.4468], ["O", 0.0798, 0.2773, 0.892], ["O", 0.4713, 0.0118, 0.5961], ["O", 0.4169, 0.3863, 0.8952], ["O", 0.3808, 0.1584, 0.7268], ["Mg", 0.3789, 0.6727, 0.784], ["Si", 0.394, 0.3391, 0.9421], ["O", 0.8186, 0.2869, 0.7441], ["O", 0.9941, 0.3349, 0.7898], ["O", 0.9647, 0.4689, 0.7272], ["O", 0.9213, 0.2621, 0.5914], ["Si", 0.0794, 0.8969, 0.7082], ["O", 0.7438, 0.2966, 0.5371], ["Si", 0.7296, 0.74, 0.9552], ["O", 0.6159, 0.1374, 0.4442], ["O", 0.6606, 0.4916, 0.6417], ["Mg", 0.8178, 0.041, 0.878], ["O", 0.4635, 0.9109, 0.4527], ["O", 0.639, 0.7609, 0.8421], ["Si", 0.0766, 0.4199, 0.8811], ["O", 0.8019, 0.151, 0.8101], ["O", 0.2832, 0.1275, 0.5701], ["Si", 0.3731, 0.1177, 0.6078], ["O", 0.994, 0.0387, 0.8977], ["O", 0.574, 0.4453, 0.5771], ["Si", 0.7765, 0.161, 0.7633], ["Mg", 0.6134, 0.2303, 0.4989], ["Mg", 0.1703, 0.3906, 0.7912], ["O", 0.5173, 0.0788, 0.8249], ["Si", 0.9714, 0.509, 0.6812], ["Mg", 0.1203, 0.9216, 0.9077], ["Mg", 0.2261, 0.6646, 0.7012], ["O", 0.8605, 0.2111, 0.8896], ["O", 0.1625, 0.8747, 0.6059], ["Si", 0.3546, 0.3769, 0.4844], ["O", 0.5478, 0.0828, 0.5277], ["O", 0.6308, 0.2446, 0.6698], ["O", 0.7105, 0.627, 0.5784], ["O", 0.2689, 0.0543, 0.7901], ["O", 0.2921, 0.0543, 0.6423], ["Si", 0.8093, 0.2078, 0.5662], ["O", 0.8802, 0.396, 0.9704], ["O", 0.1322, 0.1264, 0.4275], ["Mg", 0.5422, 0.2425, 0.7204], ["O", 0.7825, 0.6058, 0.954], ["O", 0.4724, 0.861, 0.7942], ["O", 0.0386, 0.8364, 0.7504], ["Mg", 0.7155, 0.4677, 0.5444], ["O", 0.4106, 0.4033, 0.4404], ["Mg", 0.5118, 0.964, 0.9271], ["Mg", 0.5699, 0.0053, 0.7776], ["Mg", 0.8094, 0.511, 0.9051], ["Si", 0.161, 0.9961, 0.8186], ["Si", 0.7607, 0.7773, 0.8667], ["Si", 0.5979, 0.7866, 0.7968], ["Si", 0.9843, 0.1769, 0.911], ["Mg", 0.8671, 0.9471, 0.7947], ["O", 0.3927, 0.6219, 0.9056], ["O", 0.2173, 0.0051, 0.9449], ["O", 0.3291, 0.6825, 0.8391], ["O", 0.4538, 0.3008, 0.5085], ["O", 0.1806, 0.2414, 0.7518], ["O", 0.5916, 0.7099, 0.9677], ["Mg", 0.8579, 0.0067, 0.6899], ["O", 0.1262, 0.7337, 0.5414], ["Si", 0.6057, 0.5624, 0.6019]]}, "structure_after_r2scan": {"lattice_angstrom": [[11.336, 0.0, 0.0], [0.0, 11.336, 0.0], [0.0, 0.0, 33.876]], "sites_fractional": [["Ga", 0.0013, 0.0279, 0.4219], ["Ga", 0.2374, 0.2426, 0.4179], ["Ga", 0.0163, 0.5279, 0.4189], ["Ga", 0.2248, 0.7329, 0.4242], ["Ga", 0.5224, 0.0203, 0.4214], ["Ga", 0.7037, 0.2448, 0.4164], ["Ga", 0.5047, 0.4945, 0.4115], ["Ga", 0.7226, 0.7059, 0.4056], ["As", 0.127, 0.3839, 0.3788], ["As", 0.3789, 0.1259, 0.379], ["As", 0.1184, 0.878, 0.3824], ["As", 0.3735, 0.6359, 0.3797], ["As", 0.6186, 0.3734, 0.3679], ["As", 0.8627, 0.1347, 0.3808], ["As", 0.6258, 0.8769, 0.3777], ["As", 0.8881, 0.6293, 0.3714], ["Ga", 0.0004, 0.2537, 0.3373], ["Ga", 0.2498, 0.9996, 0.3378], ["Ga", 0.0077, 0.7615, 0.3335], ["Ga", 0.2542, 0.5036, 0.3362], ["Ga", 0.4918, 0.2431, 0.3323], ["Ga", 0.7543, 0.0005, 0.3356], ["Ga", 0.4976, 0.7525, 0.335], ["Ga", 0.7544, 0.5008, 0.3326], ["As", 0.125, 0.125, 0.2928], ["As", 0.375, 0.375, 0.2928], ["As", 0.125, 0.625, 0.2928], ["As", 0.375, 0.875, 0.2928], ["As", 0.625, 0.125, 0.2928], ["As", 0.875, 0.375, 0.2928], ["As", 0.625, 0.625, 0.2928], ["As", 0.875, 0.875, 0.2928], ["Ga", 0.0, 0.0, 0.251], ["Ga", 0.25, 0.25, 0.251], ["Ga", 0.0, 0.5, 0.251], ["Ga", 0.25, 0.75, 0.251], ["Ga", 0.5, 0.0, 0.251], ["Ga", 0.75, 0.25, 0.251], ["Ga", 0.5, 0.5, 0.251], ["Ga", 0.75, 0.75, 0.251], ["As", 0.125, 0.375, 0.2092], ["As", 0.375, 0.125, 0.2092], ["As", 0.125, 0.875, 0.2092], ["As", 0.375, 0.625, 0.2092], ["As", 0.625, 0.375, 0.2092], ["As", 0.875, 0.125, 0.2092], ["As", 0.625, 0.875, 0.2092], ["As", 0.875, 0.625, 0.2092], ["Ga", 0.0, 0.25, 0.1673], ["Ga", 0.25, 0.0, 0.1673], ["Ga", 0.0, 0.75, 0.1673], ["Ga", 0.25, 0.5, 0.1673], ["Ga", 0.5, 0.25, 0.1673], ["Ga", 0.75, 0.0, 0.1673], ["Ga", 0.5, 0.75, 0.1673], ["Ga", 0.75, 0.5, 0.1673], ["As", 0.125, 0.125, 0.1255], ["As", 0.375, 0.375, 0.1255], ["As", 0.125, 0.625, 0.1255], ["As", 0.375, 0.875, 0.1255], ["As", 0.625, 0.125, 0.1255], ["As", 0.875, 0.375, 0.1255], ["As", 0.625, 0.625, 0.1255], ["As", 0.875, 0.875, 0.1255], ["Ga", 0.0041, 0.0002, 0.0823], ["Ga", 0.2525, 0.2462, 0.0804], ["Ga", 0.0115, 0.4923, 0.083], ["Ga", 0.2432, 0.7522, 0.0825], ["Ga", 0.492, 0.0063, 0.085], ["Ga", 0.7488, 0.2512, 0.0833], ["Ga", 0.5053, 0.4953, 0.0824], ["Ga", 0.7559, 0.7422, 0.0863], ["As", 0.1281, 0.3703, 0.0363], ["As", 0.3764, 0.1188, 0.037], ["As", 0.1201, 0.8744, 0.0361], ["As", 0.3781, 0.6285, 0.044], ["As", 0.629, 0.3706, 0.0367], ["As", 0.8755, 0.126, 0.0425], ["As", 0.6215, 0.8691, 0.0518], ["As", 0.884, 0.6223, 0.0443], ["Ga", 0.965, 0.2749, 0.9971], ["Ga", 0.2737, 0.9699, 0.9929], ["Ga", 0.9641, 0.7644, 0.9972], ["Ga", 0.2634, 0.5052, 0.0002], ["Ga", 0.5461, 0.1985, 0.9973], ["Ga", 0.735, 0.9928, 0.0104], ["Ga", 0.4877, 0.7762, 0.0069], ["Ga", 0.7837, 0.4877, 0.0008], ["Si", 0.4776, 0.6921, 0.6616], ["O", 0.1963, 0.9999, 0.8619], ["O", 0.063, 0.593, 0.6755], ["O", 0.6277, 0.0154, 0.8948], ["Mg", 0.2513, 0.118, 0.9093], ["O", 0.4159, 0.2291, 0.6223], ["O", 0.6186, 0.4627, 0.8989], ["O", 0.8465, 0.0894, 0.5415], ["Mg", 0.1983, 0.6332, 0.5024], ["O", 0.507, 0.3709, 0.7535], ["O", 0.087, 0.0295, 0.7147], ["O", 0.6187, 0.1189, 0.7471], ["Si", 0.1023, 0.7353, 0.7808], ["Mg", 0.7738, 0.7713, 0.5592], ["Si", 0.3643, 0.8928, 0.4871], ["Si", 0.9582, 0.2472, 0.6367], ["Si", 0.0597, 0.8156, 0.5709], ["O", 0.8443, 0.5865, 0.6671], ["O", 0.8523, 0.1701, 0.6604], ["O", 0.451, 0.831, 0.6536], ["O", 0.7196, 0.7948, 0.9133], ["Mg", 0.2044, 0.1242, 0.6839], ["O", 0.4343, 0.8712, 0.5294], ["O", 0.6198, 0.6843, 0.6763], ["O", 0.7017, 0.4978, 0.7187], ["O", 0.0708, 0.5158, 0.9137], ["O", 0.4109, 0.8863, 0.9771], ["O", 0.4848, 0.6327, 0.6171], ["O", 0.5024, 0.2618, 0.9504], ["Mg", 0.5566, 0.3177, 0.6183], ["O", 0.2153, 0.6809, 0.7577], ["O", 0.7899, 0.4672, 0.7917], ["Si", 0.9189, 0.9786, 0.5207], ["Si", 0.3239, 0.7173, 0.8829], ["O", 0.2613, 0.2586, 0.9418], ["O", 0.6621, 0.5697, 0.4302], ["Si", 0.1116, 0.6431, 0.9334], ["O", 0.0304, 0.9566, 0.5528], ["O", 0.3924, 0.8404, 0.8866], ["O", 0.5065, 0.4158, 0.8285], ["O", 0.6343, 0.8868, 0.5729], ["O", 0.8871, 0.4618, 0.442], ["O", 0.8495, 0.0572, 0.7428], ["O", 0.0215, 0.6351, 0.7994], ["Mg", 0.3759, 0.9512, 0.8418], ["Mg", 0.3734, 0.148, 0.5198], ["O", 0.4154, 0.0836, 0.8945], ["Si", 0.7099, 0.1492, 0.6486], ["O", 0.8161, 0.639, 0.8676], ["O", 0.6785, 0.8673, 0.7797], ["Si", 0.8666, 0.3873, 0.7613], ["O", 0.3112, 0.46, 0.7925], ["O", 0.1461, 0.8371, 0.8125], ["Mg", 0.5059, 0.5588, 0.9374], ["O", 0.6996, 0.1774, 0.601], ["Mg", 0.5806, 0.9157, 0.6286], ["Si", 0.7566, 0.4827, 0.4593], ["Mg", 0.627, 0.4996, 0.7681], ["O", 0.6329, 0.0722, 0.9799], ["O", 0.0069, 0.7377, 0.9447], ["Si", 0.5271, 0.9596, 0.5522], ["Mg", 0.961, 0.7244, 0.647], ["Mg", 0.2819, 0.8692, 0.6431], ["O", 0.7539, 0.5481, 0.5002], ["O", 0.3778, 0.6337, 0.6878], ["O", 0.9862, 0.1663, 0.9594], ["O", 0.6938, 0.3513, 0.4592], ["O", 0.9533, 0.8701, 0.6786], ["O", 0.385, 0.451, 0.9667], ["O", 0.1822, 0.8256, 0.688], ["Mg", 0.8598, 0.2615, 0.8394], ["O", 0.2893, 0.0141, 0.4923], ["Si", 0.2829, 0.1622, 0.767], ["O", 0.9873, 0.0273, 0.4803], ["O", 0.5469, 0.6481, 0.779], ["O", 0.5915, 0.2403, 0.8695], ["Si", 0.5411, 0.1045, 0.8715], ["Mg", 0.1359, 0.0427, 0.5968], ["O", 0.1506, 0.421, 0.8493], ["Mg", 0.3097, 0.4967, 0.8559], ["O", 0.3661, 0.2376, 0.7974], ["O", 0.8219, 0.8769, 0.8503], ["Si", 0.4212, 0.3697, 0.7911], ["O", 0.9652, 0.3794, 0.6554], ["O", 0.015, 0.0315, 0.8057], ["O", 0.6975, 0.0098, 0.6583], ["O", 0.1851, 0.7315, 0.9022], ["O", 0.2555, 0.2615, 0.4741], ["O", 0.1802, 0.616, 0.9732], ["O", 0.2871, 0.4864, 0.5033], ["O", 0.077, 0.1705, 0.6396], ["O", 0.9358, 0.7704, 0.592], ["Si", 0.7005, 0.5631, 0.6786], ["O", 0.9148, 0.421, 0.8671], ["Si", 0.5387, 0.3709, 0.874], ["Mg", 0.1503, 0.1046, 0.483], ["Mg", 0.8984, 0.5585, 0.8264], ["O", 0.2837, 0.7772, 0.4745], ["O", 0.8412, 0.8649, 0.5166], ["Mg", 0.0152, 0.1331, 0.759], ["O", 0.8005, 0.8224, 0.9838], ["O", 0.1204, 0.6237, 0.446], ["O", 0.0587, 0.2607, 0.8937], ["O", 0.4636, 0.0085, 0.5952], ["O", 0.4039, 0.3716, 0.8927], ["O", 0.3475, 0.1498, 0.7242], ["Mg", 0.3671, 0.6725, 0.7852], ["Si", 0.3806, 0.3279, 0.9405], ["O", 0.786, 0.2808, 0.7432], ["O", 0.9639, 0.3188, 0.7896], ["O", 0.9454, 0.4545, 0.7275], ["O", 0.9111, 0.2571, 0.5912], ["Si", 0.0682, 0.8873, 0.7078], ["O", 0.7357, 0.2925, 0.5369], ["Si", 0.722, 0.7311, 0.9561], ["O", 0.6146, 0.136, 0.4441], ["O", 0.6466, 0.484, 0.6421], ["Mg", 0.7995, 0.0107, 0.8886], ["O", 0.4612, 0.9084, 0.4528], ["O", 0.6246, 0.7477, 0.844], ["Si", 0.0519, 0.4032, 0.883], ["O", 0.777, 0.1366, 0.8075], ["O", 0.274, 0.1211, 0.5684], ["Si", 0.3619, 0.1107, 0.6064], ["O", 0.9791, 0.0176, 0.9026], ["O", 0.5633, 0.4388, 0.5768], ["Si", 0.7512, 0.1512, 0.7607], ["Mg", 0.608, 0.2273, 0.498], ["Mg", 0.1406, 0.3845, 0.7927], ["O", 0.5104, 0.0572, 0.8278], ["Si", 0.9572, 0.4997, 0.6821], ["Mg", 0.109, 0.9039, 0.9097], ["Mg", 0.2144, 0.6574, 0.7009], ["O", 0.8426, 0.1843, 0.8905], ["O", 0.1504, 0.864, 0.6052], ["Si", 0.3514, 0.3759, 0.4845], ["O", 0.5396, 0.0792, 0.5267], ["O", 0.6168, 0.2352, 0.6687], ["O", 0.7005, 0.6207, 0.5791], ["O", 0.2515, 0.0369, 0.7899], ["O", 0.2796, 0.0433, 0.6398], ["Si", 0.8002, 0.2025, 0.5656], ["O", 0.874, 0.3873, 0.9727], ["O", 0.1247, 0.1284, 0.4277], ["Mg", 0.5174, 0.2304, 0.7176], ["O", 0.771, 0.5951, 0.9548], ["O", 0.455, 0.8456, 0.796], ["O", 0.0293, 0.8183, 0.7483], ["Mg", 0.7044, 0.4632, 0.5436], ["O", 0.4076, 0.4029, 0.4406], ["Mg", 0.4823, 0.9421, 0.9257], ["Mg", 0.5536, 0.9916, 0.7787], ["Mg", 0.7936, 0.5014, 0.9051], ["Si", 0.1415, 0.9795, 0.8182], ["Si", 0.7493, 0.7643, 0.8669], ["Si", 0.5828, 0.774, 0.7987], ["Si", 0.9667, 0.158, 0.913], ["Mg", 0.8409, 0.9534, 0.7984], ["O", 0.3781, 0.605, 0.905], ["O", 0.2096, 0.9916, 0.9452], ["O", 0.309, 0.6654, 0.8388], ["O", 0.4504, 0.2997, 0.5087], ["O", 0.1609, 0.2346, 0.7602], ["O", 0.5817, 0.7044, 0.9667], ["Mg", 0.8494, 0.9997, 0.6883], ["O", 0.1133, 0.7259, 0.5404], ["Si", 0.5949, 0.5553, 0.6018]]}, "definitions": "The barrier for holes is the channel's valence edge less the insulator's, and that for electrons is the insulator's conduction edge less the channel's. By our own rule, the glass's valence edge passes over one filled level for every 20 anions, which in oxides usually puts it 0.2 to 0.7 eV under the highest, and with nitrogen can put it further. Its conduction edge passes over up to as many empty levels that are spread over fewer than ten atoms.", "run_times": ["r²SCAN and HSE06 on the channel's crystal in our DFT code (8 atoms): 46 s on 16 vCPUs (Intel Xeon).", "melt, quench and vibrations of the glass with PET-MAD, 6 runs (120 atoms): 3,242 to 4,259 s each on 4 vCPUs (AMD EPYC).", "r²SCAN relaxation of the glass in our DFT code, 6 runs (120 atoms): 161 to 710 s each on 16 vCPUs (Intel Xeon).", "levels of the glass in our DFT code, once with HSE06 and twice with dielectric-dependent PBE0, 6 runs (120 atoms): 285 to 844 s each on 16 vCPUs (AMD EPYC, Intel Xeon).", "melt and quench of the insulator on the channel with PET-MAD, 10 runs (255 atoms): 648 to 1,406 s each on 16 vCPUs (AMD EPYC, Intel Xeon).", "r²SCAN relaxation of the stack in our DFT code, 10 runs (255 atoms): 219 to 550 s each on 16 vCPUs (AMD EPYC, Intel Xeon)."]}